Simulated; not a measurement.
{"formula": "Na3LiMo2O8·6H2O", "space_group": "R3c", "property": "elastic stiffness", "method": {"name": "r²SCAN, from the stresses under strains of about 1% with the atoms relaxed, at 0 K", "program": "dft", "known_error": "In our tests of r²SCAN on semiconductors and insulators without moments, the bulk modulus was typically 6% from the measured one (167 crystals), and the shear modulus 4%, mostly too high (57)."}, "notes": ["The constants are the independent ones, in Voigt's notation, with x along a and y in the plane of a and b.", "The first three moduli are a polycrystal's, as Hill's means of Reuss's and Voigt's bounds, and they give the sound speeds and the Debye temperature. The hydrostatic bulk modulus is a single crystal's, in the limit of zero pressure. The minimum conductivity is Cahill's estimate of what vibrations alone would carry in the same solid fully disordered, at high temperature, and isn't the crystal's.", "An elastically stable crystal can still have unstable vibrations.", "The remaining notes are on the crystal's structure and ground state.", "In a wide-gap oxide of Ti, V, Nb, Ta, Mo or W, the gap in r²SCAN is typically 0 to 15% below the measured edge of absorption, by our tests."], "values": {"bulk_modulus_GPa": 31.3, "shear_modulus_GPa": 15.8, "young_modulus_GPa": 40.6, "poisson_ratio": 0.28, "elastically_stable": true, "elastic_constants_GPa": {"C11": 53.6, "C12": 20.4, "C13": 19.4, "C33": 56.6, "C44": 14.4, "C14": -2.4}, "density_g_per_cm3": 2.5, "hydrostatic_bulk_modulus_GPa": 31.3, "bulk_modulus_bounds_GPa": [31.3, 31.3], "shear_modulus_bounds_GPa": [15.6, 16.1], "universal_anisotropy_index": 0.15, "bulk_over_shear_modulus": 1.98, "young_moduli_along_x_y_z_GPa": [42.2, 42.2, 46.4], "linear_compressibilities_along_x_y_z_per_TPa": [10.8, 10.8, 10.2], "longitudinal_sound_speed_km_per_s": 4.58, "transverse_sound_speed_km_per_s": 2.52, "mean_sound_speed_km_per_s": 2.8, "debye_temperature_K": 382, "minimum_lattice_thermal_conductivity_W_per_m_K": 1.1}, "structure": {"cell": {"a": 8.668, "c": 30.86}, "sites": [["Na", "18b", 0.0369, 0.2599, 0], ["Li", "6a", 0, 0, 0.2642], ["Mo", "6a", 0, 0, 0.1467], ["Mo", "6a", 0, 0, 0.3988], ["O", "6a", 0, 0, 0.2029], ["O", "6a", 0, 0, 0.4559], ["O", "18b", 0.068, 0.2186, 0.3802], ["O", "18b", 0.1147, 0.414, 0.2055], ["O", "18b", 0.148, 0.4349, 0.4508], ["O", "18b", 0.1595, 0.4592, 0.2936], ["H", "18b", -0.0271, 0.4171, 0.0912], ["H", "18b", -0.0101, 0.3409, 0.5371], ["H", "18b", 0.0489, 0.4551, 0.4574], ["H", "18b", 0.1342, 0.4326, 0.2369]], "relaxed_in": "r²SCAN", "starting_structure": "a measured one from the Crystallography Open Database"}, "ground_state": {"method": "r²SCAN", "program": "dft", "energy_above_hull_meV_per_atom": 1, "magnetic_order": "none"}, "run_times": {"this_property": ["r²SCAN relaxation in a fixed cell for the elastic constants, 5 runs (64 atoms, 36 k-points): from 16 s (3 steps) to 3.1 min (5 steps) on 16 vCPUs, summing to 5.8 min."]}}